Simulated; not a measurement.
{"title": "the dangling bond of (*Si)(*SiH)₂Si• taking Cl from HCl, on Si(110), with one H on each top Si atom", "sort": "a dangling bond's halogenation", "process": "chemical etching, by neutral molecules or atoms in a vacuum, with no ions, light or solvent", "equation": "(*Si)(*SiH)₂Si• + HCl(g) → (*Si)(*SiH)₂SiCl + H(g)", "notation": "A star marks an atom that is bound to the rest of the solid, a dot a dangling bond, and (g) one molecule or atom in the gas.", "surface": "Si(110), with one H on each top Si atom. On the reacting Si atom, H was taken off, which leaves a dangling bond.", "molecules": ["HCl, hydrogen chloride"], "series": [{"series": "A dangling bond takes a halogen from a molecule (the surface: Si(110), with one H on each top Si atom; the site: 1; the atom's end groups: none; the atom's bonds to the solid: 3)", "what_changes": "the etchant", "here": "HCl"}, {"series": "A dangling bond takes a halogen from a molecule (the etchant: HCl; the atom's end groups: none; the atom's bonds to the solid: 3)", "what_changes": "the surface and its site", "here": "Si(110), with one H on each top Si atom; site 1; (*Si)(*SiH)₂Si"}], "method": {"slab": "The slab was cut from the bulk crystal, with 5 atomic layers and an H-capped back. The lowest layer and its H are held. For this record DFT relaxed all but the 24 held atoms of the slab's 83 (Si₆₀H₂₃), in a periodic cell of 11.53 by 10.87 Å at 90° (1.25 nm²) that is 25 Å high. The cell's sides and the held atoms' places were set beforehand, with our DFT code, another plane-wave PAW code.", "dft": "Plane-wave PAW DFT in VASP 6.6.1, with a cutoff of 500 eV, a 2×2 mesh of k-points shifted from Γ by 0.5 and 0.5 of a step, Gaussian smearing of 0.01 eV and a dipole correction. Each gas is one molecule in a box, at the same cutoff. The PAW datasets are VASP's Cl_h, H_GW and Si, whose projectors are applied in real space on slabs. Structures were converged on r²SCAN+rVV10's own forces, to 0.03 eV/Å unless a doubt says otherwise, by our optimiser, in which a learned potential only chooses the next point. Each energy is then a single point from a fresh start, with its total moment held at a whole number. Where a closed shell on a slab had orbitals that polarise easily, or a narrow gap, a start with opposed moments was tried too, and a triplet if that won, if the gap was narrow or, in r²SCAN+rVV10, if one atom had filled and empty levels close together. A molecule with a small gap was tried at other total moments. Other methods began from r²SCAN+rVV10's moments, and on a slab kept an open shell's total. The lowest state is given, and that search can miss a lower one. The values in HSE06-D3(BJ), rev-vdW-DF2 and RPBE are such single points on r²SCAN+rVV10's structures, and not those methods' own minima or saddles. RPBE has no dispersion term, so can put a state that dispersion binds, as it does a large adsorbed molecule, far too high. Short launches in RPBE start each run, seed its spins, and print the charges of r²SCAN+rVV10's orbitals, which they then hold still. Their energies and forces, of which VASP can warn, aren't used. HSE06's exact exchange is on VASP's coarser grid (PRECFOCK = Fast), which by an estimate puts about 1% of such cases off by 0.02 to 0.05 eV, or over 10% of a small value.", "search": "Paths were searched with the potential PET-MAD (PET-MAD-S 1.6, learned from r²SCAN without spin), with D3(BJ) added. From 1 choice of reacting atoms it relaxed 240 poses with the bonds half made, tried to climb from 25 of them to saddles, and drove the bonds from 78 other starts, and found 0 paths. One of the lowest paths was then tried in DFT. A path, or another reaction altogether, may exist. Beside those counts, a second search from 40 new starts, with another learned potential, offered DFT one further path. The lowest product was also sought by a second search, from new starts.", "zero_point_terms": "They are harmonic, from the vibrations of 8 atoms at and around the reacting bonds, with all the others held. DFT's are from central differences of 0.03 Å, which soften the turning of an X–H, so that a free H₂'s or HF's reads up to about 200i cm⁻¹. "}, "known_errors": ["For five abstractions of H from silanes and germane by H or Br atoms in the gas, whose measured activation energies are 0.03 to 0.22 eV, r²SCAN+rVV10 and HSE06-D3(BJ) gave no barrier, and CCSD(T) on r²SCAN+rVV10's paths was 67% too low, so all missed our mark. These checks, and any counts of repeated searches, are from calculations in our DFT code, another code. The quickest 26 of 28 steps that were searched afresh in both codes had the same sort of outcome, though in one a search found only a part of the path. Their r²SCAN+rVV10 barriers and other energies differed by a mean 0.018 eV (under 2%), and by at most 0.05 eV but for two reaction energies (0.13 and 0.28 eV), whose searches probably found different products. The other 2 weren't compared.", "In a random 44 steps with a whole barrier, a harder search from another seed moved that by a mean 0.04 eV (3%), and lowered no highest saddle by over 0.05 eV, but in two it found only a barrier 0.3 or 0.5 eV (5 or 48%) higher. Of eight with a partial or stray path, it lowered one by 1.05 eV (75% of those barriers' mean). Of 11 with no barrier, it gave a saddle in one. ", "Energies are electronic ones, extrapolated to no smearing, with no zero-point, thermal or entropy terms and no spin–orbit coupling. They hold for this slab and coverage, and the slab's size wasn't varied for this case."], "doubts": ["Semilocal DFT spreads an unpaired electron too widely, which usually lowers a radical's barriers, and can remove them."], "reacting_bonds": {"mechanism_searched": "The reacting Si atom takes Cl from the molecule, whose rest leaves as a radical. Its taking H instead wasn't searched, and may be easier.", "where_the_product's_search_began": "directly", "bonds_to_form": ["Si49–Cl84"], "bonds_to_break": ["Cl84–H85"]}, "outcome": "No path for this step was found, so the barrier is unknown. The search ended thus: “What was to leave only moved into another bond.” The product is the lowest that a separate search with the potential found, relaxed by DFT.", "values": [{"quantity": "barrier", "definition": "No path was found.", "eV": null}, {"quantity": "adsorption energy", "definition": "The energy of the adsorbed complex less that of the reactants apart. It's negative where the gas binds, before it reacts. Only places near the reacting sites were searched.", "eV": {"r²SCAN+rVV10": -0.22, "HSE06-D3(BJ)": -0.26, "rev-vdW-DF2": -0.25, "RPBE": -0.01}, "agreement": "The slab's 3 methods with dispersion agree on the sign, and span 0.04 eV, or 18% of r²SCAN+rVV10's value.", "zero_point_term_to_add_eV": {"r²SCAN+rVV10": 0.01}}, {"quantity": "reaction energy", "definition": "The energy of the products apart less that of the reactants apart. It's negative where the step releases energy.", "eV": {"r²SCAN+rVV10": 0.34, "HSE06-D3(BJ)": 0.29, "rev-vdW-DF2": 0.43, "RPBE": 0.69}, "agreement": "The slab's 3 methods with dispersion agree on the sign, and span 0.14 eV, or 41% of r²SCAN+rVV10's value. RPBE, without dispersion, has the same sign as r²SCAN+rVV10.", "zero_point_term_to_add_eV": {"r²SCAN+rVV10": -0.14}}], "states": {"about": "All of these are r²SCAN+rVV10's, unless a key names another method. An atom's number is its place in the cell, and a bonded neighbour is any atom within about 1.3 times the sum of the covalent radii, which at a saddle can be a mere contact. Energies count from the surface before the step, with any arriving gas far away. Stiff vibrations are the harmonic ones above 1300 cm⁻¹, of the atoms around the reacting bonds alone. An atom's moment is that within its Voronoi cell. A slab's gap and edges are those of the whole thin slab at its k-points, surface states and underside included, so they aren't the material's own. Those points omit Γ, so they can overstate even the slab's gap, and serve only to compare states. Where a molecule has no bound empty level, its LUMO is a state of its box. The dipole is the whole cell's, and is positive where its positive end is on top. Bader's charges are left out where their basins were doubtful, and on a slab with covalent bonds between like atoms, where their signs can mislead. Hirshfeld's are on another scale, and are usually several times smaller. ", "in_order": [{"state": "the surface before the step", "is": "a minimum", "stiff_vibrations_per_cm": [2150, 2152], "bonded_neighbours_Å": {"Si49": "Si58 2.33, Si56 2.33, Si46 2.33"}, "hirshfeld_charges_e": {"Si49": 0.02}, "moments_muB": {"cell": 1.0, "Si49": 0.66}, "gap_eV": {"r²SCAN+rVV10": 1.21, "HSE06-D3(BJ)": 1.57}, "band_edges_from_the_vacuum_eV": {"r²SCAN+rVV10": {"highest_filled": -5.07, "lowest_empty": -3.86}, "HSE06-D3(BJ)": {"highest_filled": -5.28, "lowest_empty": -3.71}}, "dipole_e_Å": -0.01}, {"state": "the arriving gas", "is": "a molecule of HCl", "lengths_Å": {"Cl84–H85": 1.28}, "stiff_vibrations_per_cm": [2979], "bonded_neighbours_Å": {"Cl84": "H85 1.28", "H85": "Cl84 1.28"}, "hirshfeld_charges_e": {"Cl84": -0.11, "H85": 0.11}, "homo_lumo_gap_eV": {"r²SCAN+rVV10": 7.79, "HSE06-D3(BJ)": 8.3}}, {"state": "the adsorbed complex", "is": "a minimum off the path, the lowest that was found with the gas whole, which may lie at another site", "energy_eV": -0.22, "lengths_Å": {"Cl84–H85": 1.32, "H85–Si49": 2.32, "Cl84–Si49": 3.63}, "stiff_vibrations_per_cm": [2158, 2160, 2366], "bonded_neighbours_Å": {"Si49": "Si56 2.32, Si58 2.32, Si46 2.32", "Cl84": "H85 1.32", "H85": "Cl84 1.32"}, "hirshfeld_charges_e": {"Si49": 0.04, "Cl84": -0.12, "H85": 0.04}, "moments_muB": {"cell": 1.0, "Si49": 0.46, "H85": 0.16}, "gap_eV": {"r²SCAN+rVV10": 1.05, "HSE06-D3(BJ)": 1.41}, "dipole_e_Å": -0.27}, {"state": "the surface after the step", "is": "a minimum", "lengths_Å": {"Si49–Cl84": 2.09}, "stiff_vibrations_per_cm": [2151, 2153], "bonded_neighbours_Å": {"Si49": "Cl84 2.09, Si58 2.34, Si56 2.34, Si46 2.35", "Cl84": "Si49 2.09"}, "hirshfeld_charges_e": {"Si49": 0.1, "Cl84": -0.09}, "gap_eV": {"r²SCAN+rVV10": 2.08, "HSE06-D3(BJ)": 2.51}, "band_edges_from_the_vacuum_eV": {"r²SCAN+rVV10": {"highest_filled": -5.47, "lowest_empty": -3.39}, "HSE06-D3(BJ)": {"highest_filled": -5.71, "lowest_empty": -3.2}}, "dipole_e_Å": -0.11}, {"state": "the leaving gas", "is": "an atom of H", "bonded_neighbours_Å": {"H85": "none"}, "hirshfeld_charges_e": {"H85": 0.0}, "moments_muB": {"molecule": 1.0, "H85": 1.0}}]}, "structures": {"about": "Positions in Å of the reacting groups and the atoms that hold them, with the vacuum along +z. The minima and saddles are r²SCAN+rVV10's. The slab is periodic in its plane, so two bonded atoms may be printed a cell apart.", "the surface before the step": "Si46 5.77 2.71 12.96; Si49 5.76 4.12 14.81; Si56 3.84 5.42 14.88; Si58 7.69 5.43 14.87", "the surface after the step": "Si46 5.77 2.71 12.97; Si49 5.77 4.14 14.84; Si56 3.83 5.45 14.86; Si58 7.70 5.45 14.86; Cl84 5.77 3.01 16.60"}, "run_times": ["r²SCAN+rVV10 relaxation in VASP, with the learned potential PET-MAD choosing the steps, 15 runs (83 to 85 atoms): 417 to 1,387 s each on 32 vCPUs (AMD EPYC, Intel Xeon).", "r²SCAN+rVV10 single point in VASP, after a rough start in RPBE, 15 runs (83 to 85 atoms): 339 to 772 s each on 32 vCPUs (AMD EPYC, Intel Xeon).", "search for the step's paths with the learned potential PET-MAD and D3(BJ), 2 runs (85 atoms): 2,222 to 4,679 s each on 16 vCPUs (AMD EPYC).", "starts for a second search with the learned potential PET-MAD and D3(BJ), 2 runs (85 atoms): 191 to 193 s each on 8 vCPUs (AMD EPYC).", "searches for saddles and their ends with a learned potential, and not DFT, 2 runs (85 atoms): 14 to 19 s each on one shared H100.", "single points on a second search's paths with the learned potential PET-MAD and D3(BJ), 2 runs (85 atoms): 24 to 28 s each on 4 vCPUs (AMD EPYC, Intel Xeon).", "r²SCAN+rVV10 relaxation of a molecule in VASP, with the learned potential PET-MAD choosing the steps, 2 runs (1 to 2 atoms): 57 to 103 s each on 8 vCPUs (AMD EPYC).", "r²SCAN+rVV10 single point of a molecule in VASP, after a rough start in RPBE, 2 runs (1 to 2 atoms): 91 to 146 s each on 8 vCPUs (AMD EPYC).", "r²SCAN+rVV10 search for saddles and their ends in VASP, with the learned potential PET-MAD choosing the steps, 2 runs (85 atoms): 5,604 to 7,818 s each on 32 vCPUs (AMD EPYC).", "search for the lowest product with the learned potential PET-MAD and D3(BJ) (85 atoms): 120 s on 16 vCPUs (AMD EPYC).", "first guesses at the step's saddles with the learned potential PET-MAD and D3(BJ) (85 atoms): 176 s on 16 vCPUs (Intel Xeon).", "relaxations with a learned potential, and not DFT (84 atoms): 12 s on one shared H100.", "checks of the proposed structures with the learned potential PET-MAD and D3(BJ) (85 atoms): 20 s on 8 vCPUs (Intel Xeon).", "rev-vdW-DF2 single point of a molecule in VASP, after a rough start in RPBE, 2 runs (1 to 2 atoms): 48 to 72 s each on 8 vCPUs (AMD EPYC).", "RPBE single point of a molecule in VASP, after a rough start in RPBE, 2 runs (1 to 2 atoms): 26 to 32 s each on 8 vCPUs (AMD EPYC, Intel Xeon).", "HSE06-D3(BJ) single point of a molecule in VASP, after a rough start in RPBE, 2 runs (1 to 2 atoms): 37 to 55 s each on 8 vCPUs (AMD EPYC).", "rev-vdW-DF2 single point in VASP, after a rough start in RPBE, 4 runs (83 to 85 atoms): 231 to 619 s each on 32 vCPUs (AMD EPYC).", "RPBE single point in VASP, after a rough start in RPBE, 4 runs (83 to 85 atoms): 187 to 304 s each on 32 vCPUs (AMD EPYC).", "HSE06-D3(BJ) single point in VASP, after a rough start in RPBE, 6 runs (83 to 85 atoms): 701 to 1,613 s each on 32 vCPUs (AMD EPYC, Intel Xeon).", "rev-vdW-DF2 single point in VASP, after a rough start in RPBE, 2 runs (84 atoms): 211 to 235 s each on 16 vCPUs (AMD EPYC).", "RPBE single point in VASP, after a rough start in RPBE, 2 runs (84 atoms): 204 to 248 s each on 16 vCPUs (AMD EPYC).", "r²SCAN+rVV10 force constants by finite differences in VASP, 6 runs (83 to 85 atoms): 3,285 to 7,338 s each on 32 vCPUs (AMD EPYC, Intel Xeon).", "r²SCAN+rVV10 force constants by finite differences in VASP, 2 runs (1 to 2 atoms): 307 to 359 s each on 8 vCPUs (AMD EPYC)."]}